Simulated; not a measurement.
{"material": "amorphous Mo₇₀N₃₀", "nominal_atomic_percent": {"Mo": 70, "N": 30}, "how_its_cells_were_made": "The learned potential PET-MAD-S 1.6 cooled 6 melts of about 100 atoms (starting temperature 3000 to 3300 K) at 66 to 220 K/ps, with its pressure corrected to DFT's, to 45% of their starting temperature, and then to 300 K in a few ps. VASP, in r²SCAN at one k-point, without spin, then relaxed each glass's atoms and volume at 0 K. Springs keep nitrogen atoms from pairing while a cell is hot, so a real melt might lose that nitrogen as gas. So fast a quench leaves more disorder than a real glass has, and the composition may really crystallise or unmix.", "cells": 6, "density": {"method": "The volume that VASP's r²SCAN gave after the learned potential's quench.", "known_error": "Against 31 measured amorphous metals it was 3% high on average, and its root-mean-square error in a change was 9%.", "g_per_cm3": 9.08}, "resistivity": {"method": "Calculated by the Kubo–Greenwood formula, in r²SCAN without spin, by our plane-wave PAW DFT code, at 500 eV on a shifted 3×3×3 mesh. The formula's delta function is broadened to a half-width of 0.1 eV at 1/e of its height. The cells' conductivities are averaged over the axes and then over the cells. The structure is VASP's relaxed one, with no thermal motion, so the temperature enters only by the Fermi function. Spin–orbit coupling, localisation beyond the cell, and a real sample's impurities, voids and surfaces are left out.", "known_error": "It narrowly missed our bar on 93 measured amorphous metals with under 40% of Mn, Fe and Co. It was about 10% low on average, and the root-mean-square error of the logarithm was 26% (32% among films), against 53% for one constant. By a split made afterwards, the 71 that are based on transition metals give 21% against 28%, with 83% of clearly different pairs in the right order, where our bar is 85%. All ten that measure over 300 µΩ cm came out at 0.4 to 0.7 of that. Only one of the 93 held nitrogen, and none was a boride or phosphide of an early transition metal.", "numerical_tests": "In tests on other cells, a 4×4×4 mesh moved seven resistivities by −2 to +7%. In PBEsol, 200 atoms moved three glasses' by about 1%, and raised a better conductor's by 19%. Our own sum on VASP's matrix elements agreed within 3% in three cells, in r²SCAN and PBEsol.", "cautions": ["Some of these results are doubtful; see the notes after them."], "at_300_k_microohm_cm": 174.0, "its_standard_error_over_the_cells": 2.0, "by_cell_microohm_cm": {"1": 171.0, "2": 184.0, "3": 172.0, "4": 173.0, "5": 171.0, "6": 174.0}, "at_other_broadenings_microohm_cm": {"0.05 eV": 187.0, "0.2 eV": 166.0, "0.4 eV": 151.0}, "notes_on_the_results": {"cautions": ["In cell 1, Bragg reflections are stronger than in most of our glasses, and such partial order can lower the resistivity.", "In cells 1, 2, 4, 5 and 6, the program found no broadening at which the conductivity is level at 300 K.", "Among the checked alloys that were calculated at 100 to 200 µΩ cm, one constant did as well as this method (22%), so a small difference from another such alloy may not be real."]}}, "thermal_conductivity": {"method": "The electrons' part is from the same Kubo–Greenwood sums, in r²SCAN without spin, by our plane-wave PAW DFT code. The vibrations' part is by the harmonic theory of Allen and Feldman, in r²SCAN without spin, by our plane-wave PAW DFT code. That relaxed the atoms of cells 1 and 2 again, and found the force constants by perturbation theory, at 500 eV and Γ with the levels smeared by 0.2 eV. They were interpolated to 4×4×4 wavevectors, and the theory's delta function was given a standard deviation of 0.69 meV. The structure is frozen at every temperature. Anharmonicity and the long free paths of sound waves are left out.", "known_error": "It failed our check on 17 totals from laboratories, with a root-mean-square error of the logarithm of 44%, against 42% for a guess from one resistivity for all. Without one paper's three Fe–Sn films, whose values are indirect, those are 27 and 39%. By a split made afterwards, the seven non-magnetic ones, all bulk glasses of Zr or Pd, give 9 and 15%, but are too few to judge by. The electrons' part has the resistivity's error. In five non-magnetic glasses the vibrations' part was 0.4 to 0.8 of what the measured total leaves after the Wiedemann–Franz law. Only room temperature was compared.", "total_at_300_k_w_per_m_k": 5.01, "electrons_part_at_300_k_w_per_m_k": 4.3, "their_lorenz_number_v2_per_k2": 2.5e-08, "vibrations_part_at_300_k_w_per_m_k": 0.71, "total_by_temperature_w_per_m_k": {"100 K": 1.91, "150 K": 2.72, "200 K": 3.49, "250 K": 4.25, "300 K": 5.01, "400 K": 6.54, "500 K": 8.09, "600 K": 9.68}}, "thermopower": {"method": "The same Kubo–Greenwood sums, in r²SCAN without spin, by our plane-wave PAW DFT code.", "known_error": "It isn't converged in the mesh or the broadening, and halving or doubling that flipped its sign in about a third of 270 alloys. In three papers' nine glasses, eight of them based on Ca or Ga, its sign was right, and its root-mean-square error was 4 µV/K, against 6 for guessing zero. It didn't follow their changes with composition.", "at_300_k_microvolt_per_k": 1.3, "its_standard_error_over_the_cells": 2.0, "at_other_broadenings_microvolt_per_k": {"0.05 eV": 5.0, "0.2 eV": -0.7}}, "density_of_states": {"method": "Our sums over the same levels, in r²SCAN without spin, by our plane-wave PAW DFT code, each broadened by exp(−x²/s²) with s = 0.15 eV, and counting both spins.", "known_error": "It wasn't checked against measurements. A measured Sommerfeld coefficient is larger than the bare one, by the electrons' coupling to vibrations and spins.", "at_the_fermi_level_per_ev_and_atom": 0.53, "bare_sommerfeld_coefficient_mj_per_k2_and_mole_of_atoms": 1.3, "by_depth_below_the_fermi_level_per_ev_and_atom": {"0.5 eV": 0.62, "1 eV": 0.7, "1.5 eV": 0.74, "2 eV": 0.8, "2.5 eV": 0.83, "3 eV": 0.86, "3.5 eV": 0.79, "4 eV": 0.66, "4.5 eV": 0.31, "5 eV": 0.31, "5.5 eV": 0.44, "6 eV": 0.59, "6.5 eV": 0.7, "7 eV": 0.71, "7.5 eV": 0.59, "8 eV": 0.27}}, "thermodynamics": {"method": "Our harmonic sums over the modes of cells 1 and 2, in r²SCAN without spin, by our plane-wave PAW DFT code, at constant volume and with no part for electrons or spins.", "known_error": "They weren't checked against measurements. They leave out anharmonicity, expansion, the glass transition and the configurational entropy.", "heat_capacity_j_per_g_k": {"100 K": 0.156, "150 K": 0.213, "200 K": 0.25, "250 K": 0.275, "300 K": 0.293, "400 K": 0.314, "500 K": 0.325, "600 K": 0.332}, "vibrational_entropy_at_300_k_j_per_k_and_mole_of_atoms": 25.3, "zero_point_energy_mev_per_atom": 51.9}, "notes_on_the_results": {"remarks": ["1 of the 6 melts showed Bragg peaks at first, and ended amorphous only when cooled again, faster."]}, "run_times": ["r²SCAN ground state and Kubo–Greenwood sums in our DFT code, 6 runs (100 atoms): 170 to 195 s each on 16 vCPUs (AMD EPYC).", "r²SCAN relaxation, perturbation theory and Allen–Feldman sums in our DFT code, 2 runs (100 atoms): 570 to 572 s each on 16 vCPUs (AMD EPYC)."]}